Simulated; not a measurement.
{"formula": "Mn3CuN", "space_group": "Pm-3m", "property": "dilute substitutional solute", "of": {"solute": "Ti"}, "method": {"name": "r²SCAN supercell, relaxed in a fixed cell and corrected for its strain", "program": "dft", "known_error": "In pure non-magnetic metals, plain r²SCAN missed 22 measured heats of solution by 0.13 eV on average and up to 0.5, 32 changes of volume by 0.6 Å³ and up to 3.8, with transition metals' the worst, and 18 bindings with a vacancy by 0.07 eV and up to 0.2, and all three heats at saturation were 0.3 to 0.7 eV too high; no compound was checked; no magnet was checked in this functional."}, "notes": ["One atom of Ti took the place of one of Mn or Cu or N in a ferromagnetic supercell of 60 atoms that repeats every 9.6 Å, and the atoms were relaxed in the fixed cell. Each of three unlike sites was calculated.", "The remaining notes are on the crystal's structure and ground state.", "r²SCAN can give a metal moments that are too large, or that the real one lacks, and can choose the wrong order.", "r²SCAN's large moments on Mn made several metals' volumes over 5% too large in our tests."], "caution": "Some of these results are doubtful; see the notes after them.", "structure": {"cell": {"a": 3.936}, "sites": [["Mn", "3c", 0, 0.5, 0.5], ["Cu", "1a", 0, 0, 0], ["N", "1b", 0.5, 0.5, 0.5]], "relaxed_in": "r²SCAN", "starting_structure": "a calculated one from the Materials Project"}, "values": {"replaces": "Mn", "heat_of_solution_from_its_element_eV": -1.28, "chemical_potential_of_the_replaced_atom_for_that_heat_from_its_element_eV": -0.18, "heat_of_solution_at_saturation_eV": 1.41, "change_of_volume_Å3_per_solute_atom": 1.4, "solute_moment_μB": -0.4}, "ground_state": {"method": "r²SCAN", "program": "dft", "energy_above_hull_meV_per_atom": 24, "magnetic_order": "ferromagnetic", "kind_of_order_is_decided_in_this_method": false}, "notes_on_the_results": {"notes": ["Its heat of solution on Mn is −1.28 eV, counted from ω-Ti (space group P6/mmm, lower in r²SCAN than its usual form), so dissolving it gives off heat. By these energies the host lies above a mixture of other phases, and so can't grow in equilibrium. The conditions that those would set stand in for its growth, with a chemical potential, counted from the element at 0 K, of −0.18 eV for Mn. The heat would be −0.09 eV on Cu and 4.11 eV on N. At saturation the heat on Mn is 1.41 eV, with chemical potentials, counted from the elements at 0 K, of −2.69 eV for Ti and −0.18 eV for Mn, in equilibrium with solid Mn₂Cu from our own calculations, solid MnCu₄ (structure by analogy), solid Mn₃N₂ from the Materials Project and solid TiN from the Materials Project. That heat depends on how stable solid Mn₂Cu and solid MnCu₄ really are, for which only a predicted structure was used. The higher the heat at saturation, the less dissolves. The host lies 24 meV per atom above its competing phases of other formulas, and is taken as level with them for the chemical potentials, which is a convention: setting them by the host and some of those phases could move a heat by many times that much.", "With the Ti on Mn, relaxing moves the nearest atoms: 2 N by 0.04 Å outwards. The Ti stays on the site, and as nearest neighbours has 2 N at 2.01 Å. By the cell's stress and the host's bulk modulus, each atom of Ti would swell the crystal by 1.4 Å³, or 11% of a mean atom's volume. The Ti has a moment of 0.39 μB, against the host's. It changes the crystal's net moment by −4.54 μB.", "On Cu the Ti would change the volume by +2.9 Å³, has a moment of 1.56 μB against the host's, and has 12 Mn at 2.79 Å.", "With the Ti on N, a check fails. One Cu lies 6.5 Å away, about as far as the supercell reaches, yet its bond to one Mn, which is 4.4 Å from the defect, goes from 2.78 to 2.49 Å. So the distortion may be that of the defect and its copies together, and a lone one's may differ. That bears only on a much dearer site's figure.", "No site between the atoms was calculated. Each cell was relaxed again after the Ti had been pushed 0.3 Å off its place, so that no symmetry could hold it. That lowered the cell's energy by 4.16 eV for the lone Ti on N, and the results above are for that form. A lower form may still have been missed. Zero-point motion and the entropy of vibrations are left out.", "The remaining notes are on the crystal's structure and ground state.", "Learned potentials relaxed some other structures of this formula and put them higher, and DFT didn't calculate them, so one may still be lower.", "The magnetic order is undecided, since the lowest states are too close to rank with confidence."]}, "run_times": {"this_property": ["Choice of a supercell: 3 s on 16 vCPUs (AMD EPYC).", "r²SCAN single point, 3 runs (5 atoms, 2,592 k-points, spin-polarised): 62 to 68 s each on 4 vCPUs (AMD EPYC), summing to 3.3 min.", "r²SCAN single point, 12 runs (60 atoms, spin-polarised): from 47 s (3×3×3 k-mesh) to 18 min (6×6×6 k-mesh) on 16 vCPUs (AMD EPYC), summing to 47 min.", "r²SCAN relaxation in a fixed cell, 10 runs (60 atoms, 3×3×3 k-mesh, spin-polarised): from 60 s (4 steps) to 12 min (18 steps) on 16 vCPUs (AMD EPYC), summing to 32 min.", "Together these used 21 vCPU-hours.", "Its runs, timed or not, include those on the perfect crystal, but not any shared ones behind its elements' energies and its competing phases."]}}